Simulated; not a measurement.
{"formula": "Pd6CuSn2", "space_group": "P4_2/mnm", "property": "optical response and colour of a metal", "method": {"name": "r²SCAN", "program": "dft", "known_error": "In our tests on 21 metals, its reflectance near 633 nm missed the measured one by 4 percentage points in the median, but by 19 to 28 in copper, TiN and AuAl₂, and in an earlier test by 38 in VN."}, "notes": ["The spectrum is that of independent particles, without local fields or spin–orbit coupling. The free electrons' damping isn't calculated, but taken as 0.1 eV. The transitions between bands are smeared by 0.1 eV, and their lifetimes, which would smooth peaks and dips, are left out.", "A reflectance is a flat surface's at normal incidence, and the colour is that of its mirror reflection in daylight. They and ε are means over polarisations. The film is free-standing and has that mean ε, and the sunlight is AM1.5G. The sphere is far smaller than the wavelength, and a value for a range is a mean over photon energy.", "The lowest plasmon is taken as the first energy at which ε₁ rises through zero with an ε₂ under 2, or under 5 if that zero is sharp."], "structure": {"cell": {"a": 8.193, "c": 4.181}, "sites": [["Pd", "4f", 0.3685, 0.3685, 0], ["Pd", "8i", 0.0242, 0.3269, 0], ["Cu", "2a", 0, 0, 0], ["Sn", "4g", 0.3038, 0.6962, 0]], "relaxed_in": "r²SCAN", "starting_structure": "a calculated one from the Alexandria database"}, "values": {"unscreened_plasma_energy_of_free_electrons_eV": 5.25, "least_unscreened_plasma_energy_over_polarisations_eV": 4.98, "polarisation_of_plasmon_and_onset": "none, as they are those of the mean ε", "lowest_plasmon_eV": null, "interband_onset_eV": null, "reflectance_percent": {"450 nm": 49, "550 nm": 56, "633 nm": 62, "650 nm": 63}, "permittivity_at_633_nm": {"ε1": -8.0, "ε2": 13}, "interband_ε2": {"0.5 eV": 133, "0.75 eV": 49, "1 eV": 22, "1.25 eV": 16, "1.5 eV": 16, "2 eV": 12, "3 eV": 8.4, "5 eV": 6.0}, "plasmonic_quality_−ε1/ε2_at_633_nm": 0.61, "colour_CIELAB": {"L*": 80, "a*": 2, "b*": 8, "C*": 8}, "sunlight_absorbed_by_an_opaque_piece_percent": 33, "daylight_through_a_10_nm_film_percent": 35, "width_of_hyperbolic_range_eV": 0.0, "absorption_of_a_small_sphere_in_water_um2_per_um3": {"400 to 700 nm": 25, "700 to 1350 nm": 5.1}, "mean_interband_ε2_from_800_to_2500_nm": 39}, "ground_state": {"method": "r²SCAN", "program": "dft", "energy_above_hull_meV_per_atom": 5, "magnetic_order": "none"}, "notes_on_the_results": {"notes": ["The free electrons' plasma energy is 5.25 eV (5.4 across c and 5.0 along c). The mean ε₁ first rises through zero at 4.43 eV, but with an ε₂ of 6.3 that is too damped to count as a plasmon. The mean ε has no plasmon up to 24 eV.", "The mean ε₂ of the transitions between bands is already over 1 at 0.3 eV, the lowest energy that is looked at, so no onset is given.", "The absorption of a small sphere of it in water has no strong, clear peak between 0.5 and 5 eV, but rises to 60 μm² per μm³ by 5 eV. The sphere's plasmon needs ε₁ near −3.5 and a small ε₂.", "From 5.42 eV to 5.75 eV, ε₁ is negative for one polarisation and positive for another, and that is the widest of several such stretches. But to count as hyperbolic it has to be larger in size than ε₂ in both, and no such range is 0.05 eV wide. Within that stretch it comes nearest at 5.63 eV, where ε is 0.11 + 5.2i across c and −0.10 + 5.6i along c."]}, "run_times": {"this_property": ["r²SCAN single point with independent-particle optics (18 atoms, 216 k-points, 302 bands, k·p interpolation between the k-points): 5.9 min on 4 vCPUs (AMD EPYC)."]}}